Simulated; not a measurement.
{"formula": "Na2RhTeO6", "space_group": "R3", "property": "relaxed structure and formation energy", "method": {"name": "r²SCAN", "program": "dft", "known_error": "On oxides and halides in our tests, it missed measured formation enthalpies by 0.07 eV per atom and volumes by 1% on average. Its competing phases and elements may have used any of our builds. Put on one zero, their energies agreed within 0.13 meV per atom in nine of ten, but about one magnetic run in fifty ended in another state."}, "notes": ["A learned potential took the relaxation's first steps, and DFT finished it. No distortion of lower symmetry was looked for, except any that an order of spins or orbitals brings, so the crystal may be unstable against one.", "The values with spin–orbit coupling rest on a further run, with no atom moved and the spins started along c. All the others leave it out.", "The hull is built from a list of measured and predicted phases of these elements, in the same method. Most of those were relaxed by a learned potential and then loosely by DFT, which in a few left the potential's cell as it was.", "In our tests the cohesive energies of 22 transition metals missed by 0.4 eV per atom on average, and a compound carries its elements' errors in proportion.", "A label such as Na1 counts that element's sites, in the structure's order.", "The formation energy is relative to bcc Na, fcc Rh, trigonal Te and O₂ molecules.", "Our list of phases has no other structure of this formula, so none was compared.", "Its gap is called direct or indirect in the zone of the magnetic cell, which is 4 times as large as the crystal's primitive cell and folds its bands.", "The magnetic orders were compared without spin–orbit coupling, which is strong on Rh, and can change which is lowest.", "r²SCAN can choose the wrong magnetic order, or give one to a crystal that really has none."], "caution": "Some of these results are doubtful; see the notes after them.", "structure": {"cell": {"a": 5.238, "c": 15.808}, "sites": [["Na", "3a", 0, 0, 0], ["Na", "3a", 0, 0, 0.2817], ["Rh", "3a", 0, 0, 0.4753], ["Te", "3a", 0, 0, 0.8019], ["O", "9b", -0.0003, 0.3803, 0.0691], ["O", "9b", 0.0528, 0.7045, 0.5415]], "relaxed_in": "r²SCAN", "before_relaxation": {"source": "a calculated one, made by putting other elements into a structure from the Materials Project or the Crystallography Open Database and relaxing it with the learned potential PET-OMat", "space_group": "R3", "cell": {"a": 5.299, "c": 16.128}, "sites": [["Na", "3a", 0, 0, 0], ["Na", "3a", 0, 0, 0.2793], ["Rh", "3a", 0, 0, 0.4747], ["Te", "3a", 0, 0, 0.8012], ["O", "9b", 0.0029, 0.3798, 0.0693], ["O", "9b", 0.0511, 0.7065, 0.5402]]}}, "values": {"formation_energy_eV_per_atom": -1.371, "energy_above_hull_meV_per_atom": 6, "cohesive_energy_eV_per_atom": 4.06, "band_gap_eV": 0.61, "gap_is_direct": true, "least_direct_gap_eV": 0.61, "density_g_per_cm3": 4.94, "volume_Å3_per_atom": 12.52, "magnetic_order": "antiferromagnetic", "kind_of_order_is_decided_in_this_method": false, "net_moment_μB_per_formula_unit": 0.0, "formation_energy_with_spin_orbit_eV_per_atom": -1.366, "band_gap_with_spin_orbit_eV": 0.6, "dimensions_of_bonding": 3, "is_polar": true, "nearest_neighbours_Å": {"Te–O": 1.94, "Rh–O": 2.0, "Na–O": 2.27}, "neighbours": {"Na1": "6 O (3 at 2.27 and 3 at 2.53 Å) [NaO₆ octahedron, uneven bonds, angles 65 to 99°]", "Na2": "6 O (3 at 2.30 and 3 at 2.51 Å) [NaO₆ octahedron, angles 69 to 99°]", "Rh": "6 O at 2.00 Å [RhO₆ octahedron, angles 79 to 97°]", "Te": "6 O (3 at 1.94 and 3 at 1.95 Å) [TeO₆ octahedron, angles 81 to 97°]", "O1": "1 Te at 1.94 Å, 1 Rh at 2.00 Å (Te–O–Rh 100°) and 2 Na at 2.27 and 2.51 Å", "O2": "1 Te at 1.95 Å, 1 Rh at 2.00 Å (Te–O–Rh 100°) and 2 Na at 2.30 and 2.53 Å"}, "shortest_distances_of_other_pairs_Å": {"Na–Rh": 3.06, "Na–Na": 3.13}, "lowest_mixture_of_other_formulas": [{"formula": "Na2TeO4", "space_group": "P4_122", "share_of_atoms": 0.7, "formation_energy_eV_per_atom": -1.558, "structure_is_by_analogy": true}, {"formula": "RhO2", "space_group": "P4_2/mnm", "share_of_atoms": 0.3, "formation_energy_eV_per_atom": -0.956, "structure_is_from": "the Materials Project"}], "energy_above_that_mixture_meV_per_atom": 6}, "notes_on_the_results": {"notes": ["Through its 6 O, Na1 shares a face with 1 Te, edges with 3 Na, and corners with 6 Rh and 3 Te. Through its 6 O, Na2 shares a face with 1 Rh, edges with 3 Na, and corners with 3 Rh and 6 Te. Through its 6 O, Rh shares a face with 1 Na, edges with 3 Te, and corners with 9 Na. Through its 6 O, Te shares a face with 1 Na, edges with 3 Rh, and corners with 9 Na.", "The magnetic order is undecided, since the lowest states are too close to rank with confidence.", "The gap depends on the order: in r²SCAN and on the same k-points, another state, with a net moment of 1.0 μB per formula unit, has a gap that is 0.13 eV narrower.", "In its magnetic order, a distortion strains the crystal by up to 0.6% and shifts atoms by up to 0.06 Å, which is averaged out in the structure that is given. Before that averaging, Rh has 6 O at 1.94 to 2.04 Å.", "Without a U, the gap in r²SCAN of a compound with moments on an open d shell can be several times too narrow."]}, "run_times": {"relaxation_and_ground_state": ["r²SCAN single point, 5 runs (10 atoms): from 11 s (245 k-points, light settings) to 21 s (245 k-points, spin-polarised, light settings) on 4 vCPUs (Intel Xeon), summing to 81 s.", "r²SCAN single point, 11 runs (spin-polarised): from 6 s (10 atoms, 196 k-points, light settings) to 61 s (20 atoms, 128 k-points, light settings) on 16 vCPUs, summing to 5.1 min.", "r²SCAN relaxation, 5 runs (spin-polarised): from 9 s (10 atoms, 7×7×7 k-mesh, 6 steps) to 4.6 min (40 atoms, 45 k-points, 9 steps) on 16 vCPUs, summing to 10 min.", "r²SCAN single point with band energies, 3 runs (40 atoms, spin-polarised): from 47 s (24 k-points, bands at 13 k-points) to 2.1 min (72 k-points, bands at 38 k-points) on 16 vCPUs, summing to 4.7 min.", "r²SCAN+SOC single point with band energies (40 atoms, 24 k-points, bands at 13 k-points): 1.8 min on 16 vCPUs (Intel Xeon).", "Together these used 5.9 vCPU-hours."]}}